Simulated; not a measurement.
{"formula": "MgSnO3", "space_group": "R-3", "property": "point defect", "of": {"defect": "Mg vacancy"}, "method": {"name": "HSE06 supercell at one k-point, with the atoms held where r²SCAN left them after a search in PBEsol, and corrected for its size", "program": "VASP 6.6.1, with our DFT code for the band gap and the permittivities, and pydefect 0.10.1 for the correction", "known_error": "This sort of defect wasn't checked systematically, but donors' levels deeper than 0.1 eV were 0.3 eV from measured ones on average, and anion vacancies' 0.5 eV; it binds localised holes less deeply than our study in r²SCAN, by up to 2 eV in the widest gaps."}, "notes": ["Charges from +4 to −2 were calculated, in a supercell of 80 atoms whose images lie 10.5 Å apart. There, at one mean-value k-point, away from Γ, VASP relaxed 39 defect structures with PBEsol, and then, with r²SCAN, the best at each charge that the defect held. A relaxation stops, often at its first step in the second functional, once it is predicted to gain under 4 meV more in the first or 8 meV in the second, and that gain is counted. One that runs out of steps may have up to 50 meV left. The size correction (after Kumagai and Oba) uses a static permittivity of 9.7 to 10.4 by axis.", "At a charge of 0 or above, the vacancy's holes can bond the anions around it in many ways. So further starting structures brought those anions together, or moved one towards the empty site. The most promising new structures, if any, were also relaxed in r²SCAN, and count where it finds them clearly lower. A still lower one isn't ruled out.", "Only the nearest neighbours are listed, so longer bonds may be left out.", "The remaining notes are on the crystal's structure and ground state.", "The gap in r²SCAN is typically 20 to 30% too narrow, by our tests."], "caution": "Some of these results are doubtful; see the notes after them.", "structure": {"cell": {"a": 5.265, "c": 14.102}, "sites": [["Mg", "6c", 0, 0, 0.1435], ["Sn", "6c", 0, 0, 0.3523], ["O", "18f", 0.0056, 0.3031, 0.2512]], "relaxed_in": "r²SCAN", "starting_structure": "a calculated one from the Materials Project"}, "values": {"host_band_gap_eV": 4.51, "stable_charges": [4, 2, 0, -1, -2], "further_charges_may_be_stable": true, "transition_levels": [{"charges": "+4/+2", "above_valence_band_eV": 0.33, "below_conduction_band_eV": 4.18}, {"charges": "+2/0", "above_valence_band_eV": 0.96, "below_conduction_band_eV": 3.55}, {"charges": "0/-1", "above_valence_band_eV": 1.48, "below_conduction_band_eV": 3.03}, {"charges": "-1/-2", "above_valence_band_eV": 1.65, "below_conduction_band_eV": 2.86}]}, "ground_state": {"method": "r²SCAN", "program": "our DFT code", "energy_above_hull_meV_per_atom": 9, "magnetic_order": "none"}, "notes_on_the_results": {"notes": ["VASP then ran HSE06 on six of the defect's structures and on the perfect cell, with the atoms held. Those are the states that were stable in r²SCAN or might become so. The valence-band top is the perfect cell's highest level, moved by r²SCAN's step from its k-point to the true top, and the gap of 4.5 eV is HSE06's by our DFT code. These values leave out spin–orbit coupling, which hardly changes the ground state's gap.", "A hybrid can put a charge's structures and spins in another order than r²SCAN does, and tends to favour bonds between anions. So any other one that r²SCAN had relaxed was to be repeated too, if by r²SCAN's differences of energy it would come within 0.2 eV of being stable in HSE06, within 0.5 eV at a charge that HSE06 hadn't yet run, or within 0.8 eV where it has more such bonds than r²SCAN's choice. That added four runs, at a charge of +4, +2 and 0. By those, the charge of 0 comes out stable too. One further state at a charge of +1 was left out, since r²SCAN holds its carriers only loosely. It may be stable all the same.", "As the Fermi level rises through the gap, the defect's charge goes from +4 to +2, then 0, then −1, then −2. (+4/+2) lies 0.33 eV above the valence-band top and 4.18 eV below the conduction-band bottom. It takes more than one electron at once, but a charge between may be stable, so a negative U isn't shown. (+2/0) lies 0.96 eV above the valence-band top and 3.55 eV below the conduction-band bottom. It takes more than one electron at once, and there the charge +1 lies at most 0.96 eV higher (which is what a free hole adds to the charge of 0), so the size of any negative U isn't known. (0/−1) lies 1.48 eV above the valence-band top and 3.03 eV below the conduction-band bottom. (−1/−2) lies 1.65 eV above the valence-band top and 2.86 eV below the conduction-band bottom.", "At a charge of −2, its 6 nearest O (at first 2.06 to 2.19 Å away) move about 0.15 Å outwards. At a charge of −1, with one unpaired electron and 76% of the atoms' spin on one O, its 6 nearest O (at first 2.06 to 2.19 Å away) move about 0.15 Å outwards. At a charge of 0, its 6 nearest O (at first 2.06 to 2.19 Å away) move by up to 0.2 Å outwards and 0.3 Å inwards, and two O have formed a bond of 1.51 Å. At a charge of +2, one O atom nearby moves 2.0 Å, into the empty site, and then has 2 O at 1.46 to 1.53 Å. At a charge of +4, one O atom nearby moves 2.2 Å, into the empty site, and then has 2 O at 1.39 to 1.48 Å, while one other O atom moves 1.4 Å, and 4 atoms have between them formed 3 O–O bonds of 1.39 to 1.52 Å.", "At a charge of +4, HSE06 leaves a force of 1.7 eV/Å, net of any in the perfect cell, on an atom, so that state might gain up to some tenths of an eV by relaxing. With self-interaction taken out, the study in r²SCAN traps a hole 2.14 eV from the valence-band top, at a charge of −1. Methods can differ by half an eV or more on such a carrier, even on one structure.", "Where this defect's charge is +4, +3 or +2, an atom has left its site, or a carrier lies some way off, so the defect has no clear centre. The size correction's point charge is then put at whichever of several places, among the defect's parts, makes the correction largest. One point charge describes so extended a defect only roughly, so those energies and their levels are less sure.", "The study in r²SCAN has these doubts, which the hybrid hasn't tested. With the Fermi level at the valence-band top, Sn on Mg's site and a distant vacancy of Sn together may cost less, so there this vacancy may turn into such a pair.", "The charge −1 is stable by only 0.08 eV, which is within this method's error, so it may not be stable at all. In the study in r²SCAN, the last hole at a charge of +4 is bound hardly more deeply, if at all, than one that traps itself in the perfect crystal, which gains 0.67 eV with its self-interaction avoided. So it may belong or pass to the host, and that charge may not be stable. HSE06 often makes so wide a gap too narrow, by a few tenths of an eV or, in the widest, by over 2 eV, so levels may lie further from one edge or both than is given, and one just inside the true gap may be missed.", "Separate calculations, on this crystal or similar ones, suggest that, at a charge of +4, +3 or +2, the vacancy may have a lower structure than this search found. So the values that this is estimated to change most aren't given, and others may be off by some tenths of an eV. The other values and notes are for the structures that were found, which may persist behind a barrier that wasn't calculated."]}, "run_times": {"this_property": ["Our DFT code, r²SCAN single point (10 atoms, 98 k-points): 7 s on 4 vCPUs (Intel Xeon Platinum 8259CL).", "Our DFT code, HSE06 single point with band energies (10 atoms, 4×4×4 k-mesh, bands at 2 k-points): 11 s on 16 vCPUs (AMD EPYC).", "Our DFT code, r²SCAN single point with band energies (10 atoms, 196 k-points, bands at 4 k-points): 7 s on 4 vCPUs (Intel Xeon Platinum 8488C).", "Our DFT code, r²SCAN DFPT Γ-point phonons, permittivity and Born charges with their ground state (10 atoms, 98 k-points, further k-points of its own for the field's response): 9 s on 16 vCPUs (AMD EPYC).", "pydefect, finite-size charge corrections, 53 runs: 2 to 4 s each on 4 vCPUs, summing to 2.5 min.", "Its runs, timed or not, include those on the perfect crystal, and the semilocal search for the defect's structures."]}}